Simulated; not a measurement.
{"conductor": "Al (fcc)", "boundary": "Σ9 (11 11 -1)/(-1-11)[1-10] asymmetric tilt boundary", "disorientation_deg": 38.9, "series": ["The resistance of grain boundaries in Al (fcc): the misorientation of the (114) twin, on other planes through [1-10]", "The resistance of the Σ9 (11 11 -1)/(-1-11)[1-10] asymmetric tilt boundary in cubic conductors"], "method": "Landauer transmission at zero bias between two semi-infinite perfect crystals, from plane-wave PAW DFT in our DFT code, in r²SCAN, PBEsol and LAK (the meta-GGA of Lebeda, Aschebrock and Kümmel), all on one structure. The junction's potential comes from a slab of 220 atoms, with about 15 Å or more of each crystal, k-points that span 38 Å or more, a Gaussian smearing of 0.1 eV and no search for lower electronic states. Each crystal's potential comes from a bulk run of its own. The plane waves fade out smoothly around 300 eV in r²SCAN, 300 eV in PBEsol and 570 eV in LAK. The conductance per area, G, is averaged over the electrons' energies at 300 K, with the atoms at rest, and is summed over 495 inequivalent k-points in r²SCAN, which the program refined. With G₁ and G₂ the perfect crystals' ballistic conductances, the specific resistance is 1/G − (1/G₁ + 1/G₂)/2, a formula that takes the arriving electrons' directions to be randomised. 1 fΩ m² is 10⁻¹⁵ Ω m². In r²SCAN, PBEsol and LAK we left out the program's second self-consistent run, at 300 K and on refined k-points.", "structure_found_by": "The clean boundary is flat, ordered and at 0 K. 2,920 trials on interatomic potentials, ranked by the learned potential PET-MAD, proposed its forms. r²SCAN relaxed the best in a periodic bicrystal, whose boundaries are about 19 Å apart, and this is the lowest that ended soundly, or the simplest that ties with it. It was then set between two perfect crystals at r²SCAN's lattice, which were held at the offset of that bicrystal's grains, and r²SCAN relaxed the 26 Å between them again, in a slab with about 7 Å or more of each.", "tests": "On 15 ordered grain boundaries in 11 conductors, 25 Å of each crystal in the slab changed the resistance by at most 0.5%. Relaxing a region about 10 Å thicker around each of those boundaries changed its resistance by at most 2%. As a second code, SIESTA with TBtrans repeated 200 of our smaller ordered boundaries in PBEsol, on the same structures and by the same formula. Of those, 95 had a guest, and 183 were drawn at random. It gave no result on 2 more. Our DFT code's whole resistance differed from SIESTA's by a median 1.3%, and by at most 20%.", "lab_check": "This method missed its lab check. As a share of what measured polycrystals show for each boundary crossed, which is itself uncertain by up to twofold, the median resistance of clean coincidence boundaries was about 90% in Al, 20% in Cu and 20% in Ni. Against less certain measurements it was about 50% in Au and 80% in Mo. Aluminium's coherent twin resisted 9 times as much as in its one measurement, in each of two programs. Earlier studies by this method missed too, as real boundaries in bulk metals resisted more than the calculated ones.", "results": {"r²SCAN": {"specific_resistance_fOhm_m2": 0.432, "conductance_per_fOhm_m2": 0.866, "perfect_crystal's_ballistic_conductance_per_fOhm_m2": {"lower grain": 1.37, "upper grain": 1.4}, "percent_of_channels_reflected": {"lower grain": 36.8, "upper grain": 38.0}, "percent_that_must_reflect_for_want_of_a_channel_at_the_same_wavevector_of_this_cell": {"lower grain": 4.0, "upper grain": 6.0}, "program's_estimate_of_the_k_sum's_error_in_the_conductance_percent": 0.6}, "PBEsol": {"specific_resistance_fOhm_m2": 0.374, "conductance_per_fOhm_m2": 0.9452, "perfect_crystal's_ballistic_conductance_per_fOhm_m2": {"lower grain": 1.45, "upper grain": 1.47}, "percent_of_channels_reflected": {"lower grain": 35.0, "upper grain": 35.7}, "percent_that_must_reflect_for_want_of_a_channel_at_the_same_wavevector_of_this_cell": {"lower grain": 4.0, "upper grain": 5.0}, "program's_estimate_of_the_k_sum's_error_in_the_conductance_percent": 0.6}, "LAK": {"specific_resistance_fOhm_m2": 0.444, "conductance_per_fOhm_m2": 0.8464, "perfect_crystal's_ballistic_conductance_per_fOhm_m2": {"lower grain": 1.34, "upper grain": 1.37}, "percent_of_channels_reflected": {"lower grain": 36.9, "upper grain": 38.3}, "percent_that_must_reflect_for_want_of_a_channel_at_the_same_wavevector_of_this_cell": {"lower grain": 4.0, "upper grain": 6.0}, "program's_estimate_of_the_k_sum's_error_in_the_conductance_percent": 0.7}}, "range_across_methods_as_percent_of_their_mean": 16.8, "resistivity_that_one_such_boundary_across_a_line_every_10_nm_would_add_uOhm_cm": {"r²SCAN": 4.32, "PBEsol": 3.74, "LAK": 4.44}, "copper_calculated_likewise": {"boundary": "Σ9 (11 11 -1)/(-1-11)[1-10] asymmetric tilt boundary", "specific_resistance_fOhm_m2": {"r²SCAN": 0.234, "PBEsol": 0.233, "LAK": 0.24}, "this_boundary's_over_that": {"r²SCAN": 1.8, "PBEsol": 1.6, "LAK": 1.9}}, "the_boundary": {"about": "In r²SCAN, for the clean boundary in the periodic bicrystal. A bond joins atoms within 3.41 Å. An atom is disturbed if its neighbours lie, as a root mean square, over a tenth of the shortest bond from their places in either grain.", "lattice_constants_A": [3.995, 3.995, 3.995], "energy_J_m2": 0.613, "excess_volume_A3_per_A2": 0.43, "repeat's_area_A2": 62.2, "the_boundary's_plane_is": "no mirror or glide plane", "disturbed_atoms_per_nm2": 32.2, "net_bonds_missing_per_nm2": 22.5, "shortest_distances_A": {"bicrystal": {"Al–Al": 2.56}, "bulk": {"Al–Al": 2.82}}}, "its_electrons": {"method": "r²SCAN", "percent_reflected_at_0.15_eV_below_the_Fermi_level_at_it_and_0.15_eV_above": [36, 38, 37]}, "structure": {"repeat_in_the_plane_A": [[2.8246, 0.0, 0.0], [1.4123, 22.016, 0.0]], "lower_crystal": {"fills_the_heights_below_A": 6.364, "vectors_A": [[-2.8246, 0.0, 0.0], [1.4123, -22.016, 0.0], [0.0, 3.9864, 0.2563]], "atoms_A": [["Al", 0.706, 9.015, 9.311]]}, "atoms_between_A": [["Al", 0.706, 9.192, 6.507], ["Al", 3.531, 13.18, 6.768], ["Al", 3.531, 17.161, 7.022], ["Al", 3.531, 21.15, 7.275], ["Al", 2.118, 3.132, 7.529], ["Al", 2.118, 7.118, 7.793], ["Al", 2.118, 11.099, 8.052], ["Al", 2.118, 15.078, 8.312], ["Al", 2.118, 19.06, 8.553], ["Al", 0.706, 1.046, 8.791], ["Al", 0.706, 5.044, 9.063], ["Al", 0.706, 9.024, 9.335], ["Al", 3.531, 13.001, 9.594], ["Al", 3.531, 16.977, 9.848], ["Al", 3.531, 20.966, 10.081], ["Al", 2.118, 2.96, 10.331], ["Al", 2.118, 6.945, 10.61], ["Al", 2.118, 10.923, 10.881], ["Al", 2.118, 14.9, 11.144], ["Al", 2.118, 18.876, 11.37], ["Al", 0.706, 0.869, 11.58], ["Al", 0.706, 4.865, 11.884], ["Al", 0.706, 8.834, 12.168], ["Al", 3.531, 12.821, 12.43], ["Al", 3.531, 16.794, 12.695], ["Al", 3.531, 20.787, 12.894], ["Al", 2.118, 2.796, 13.145], ["Al", 2.118, 6.746, 13.442], ["Al", 2.118, 10.731, 13.711], ["Al", 2.118, 14.725, 13.992], ["Al", 2.118, 18.708, 14.184], ["Al", 0.706, 0.71, 14.343], ["Al", 0.706, 4.686, 14.731], ["Al", 0.706, 8.599, 15.006], ["Al", 3.531, 12.647, 15.259], ["Al", 3.531, 16.626, 15.561], ["Al", 3.531, 20.635, 15.713], ["Al", 2.118, 2.65, 15.967], ["Al", 2.118, 6.508, 16.304], ["Al", 2.118, 10.496, 16.479], ["Al", 2.118, 14.581, 16.865], ["Al", 2.118, 18.578, 16.976], ["Al", 0.706, 0.592, 17.042], ["Al", 0.706, 4.382, 17.676], ["Al", 0.706, 8.405, 17.848], ["Al", 3.531, 12.358, 18.023], ["Al", 2.118, 2.309, 18.995], ["Al", 2.118, 6.313, 19.132], ["Al", 3.531, 19.494, 19.217], ["Al", 2.118, 17.043, 19.239], ["Al", 2.118, 10.335, 19.265], ["Al", 3.531, 14.691, 19.3], ["Al", 2.118, 21.854, 19.487], ["Al", 2.118, 4.077, 21.309], ["Al", 3.531, 11.37, 21.454], ["Al", 0.706, 1.653, 21.49], ["Al", 0.706, 6.474, 21.499], ["Al", 2.118, 13.787, 21.52], ["Al", 2.118, 8.873, 21.529], ["Al", 2.118, 18.705, 21.554], ["Al", 3.531, 16.268, 21.585], ["Al", 3.531, 21.138, 21.678], ["Al", 0.706, 3.261, 23.756], ["Al", 2.118, 5.67, 23.79], ["Al", 2.118, 10.554, 23.798], ["Al", 2.118, 0.819, 23.833], ["Al", 0.706, 8.106, 23.833], ["Al", 3.531, 12.984, 23.831], ["Al", 2.118, 15.425, 23.849], ["Al", 3.531, 17.89, 23.864], ["Al", 2.118, 20.334, 23.913], ["Al", 2.118, 2.431, 26.11], ["Al", 0.706, 4.859, 26.106], ["Al", 0.706, 9.744, 26.114], ["Al", 2.118, 7.295, 26.126], ["Al", 0.706, -0.02, 26.145], ["Al", 2.118, 12.182, 26.134], ["Al", 3.531, 14.625, 26.145], ["Al", 2.118, 17.072, 26.156], ["Al", 3.531, 19.527, 26.181], ["Al", 0.706, 1.608, 28.435], ["Al", 2.118, 4.047, 28.428], ["Al", 0.706, 6.484, 28.43], ["Al", 2.118, 8.931, 28.428], ["Al", 3.531, 21.174, 28.45], ["Al", 3.531, 11.372, 28.438], ["Al", 2.118, 13.816, 28.445], ["Al", 2.118, 18.715, 28.464], ["Al", 3.531, 16.266, 28.453], ["Al", 2.118, 0.79, 30.75], ["Al", 0.706, 3.232, 30.746], ["Al", 2.118, 5.676, 30.745], ["Al", 0.706, 8.118, 30.745], ["Al", 2.118, 10.561, 30.75], ["Al", 3.531, 13.004, 30.753], ["Al", 2.118, 15.451, 30.755], ["Al", 3.531, 17.901, 30.762], ["Al", 2.118, 20.353, 30.754]], "upper_crystal": {"fills_the_heights_above_A": 31.911, "vectors_A": [[1.4123, -2.4462, 0.0], [1.4123, 2.4462, 0.0], [0.0, 1.6308, 2.3063]], "atoms_A": [["Al", -0.706, -0.849, 28.451]]}}, "run_times": ["r²SCAN relaxation between two leads, in our DFT code (152 atoms): 80 s on 32 vCPUs (Intel Xeon).", "r²SCAN transmission in our DFT code (220 atoms): 1,487 s on 32 vCPUs (Intel Xeon).", "PBEsol transmission in our DFT code (220 atoms): 1,813 s on 32 vCPUs (Intel Xeon).", "LAK transmission in our DFT code (220 atoms): 5,014 s on 32 vCPUs (AMD EPYC 9755)."]}